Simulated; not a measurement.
{"formula": "Au5Sn", "space_group": "R32", "property": "core-level shift in X-ray photoemission", "of": {"line": "Sn 3d", "reference": "white tin, in space group 141"}, "method": {"name": "r²SCAN without spin–orbit coupling, with a core electron lifted to the Fermi level on one atom in a supercell of 48 atoms, and the valence electrons relaxed (ΔSCF). Our own script subtracts the reference crystal's result", "program": "VASP 6.6.1", "known_error": "In our tests on 43 lines of metals it missed the measured shifts by 0.3 eV on average, and Pd's and Pt's in intermetallics were about 0.6 too high."}, "notes": ["A positive shift is a higher binding energy than the reference's. The initial-state part is from the level's depth in the ground state, and the screening part is positive where the hole is screened less well than in the reference. Satellites, vibrations and surfaces are left out.", "The level's depth is from the crystal's own cell, and the screening part from two runs of the supercell with the same settings, with the hole and without. There the hole's atom is a species of its own, and the others may have softer PAW files.", "The reference was calculated at its measured structure."], "values": {"binding_energy_from_the_fermi_level_eV": 485.29, "binding_energy_shift_eV": 0.39, "initial_state_part_eV": 0.3, "screening_part_eV": 0.09, "counted_from": "the Fermi level", "reference_counted_from": "the Fermi level"}, "structure": {"cell": {"a": 5.133, "c": 14.511}, "sites": [["Au", "6c", 0, 0, 0.1698], ["Au", "9d", 0.6716, 0, 0], ["Sn", "3b", 0, 0, 0.5]], "relaxed_in": "r²SCAN", "starting_structure": "a measured one from the Crystallography Open Database"}, "ground_state": {"method": "r²SCAN", "program": "our DFT code", "energy_above_hull_meV_per_atom": 36, "magnetic_order": "none"}, "run_times": {"this_property": ["VASP, r²SCAN ground state with its core levels, 2 runs: 51 s (2 atoms, 4,320 k-points) and 58 s (6 atoms, 800 k-points) on 16 vCPUs.", "VASP, r²SCAN ΔSCF core-level binding energy from a ground state and a core-hole run, 2 runs (3×3×3 k-mesh): 2.8 min (32 atoms) and 5.4 min (48 atoms) on 16 vCPUs.", "Together these used 2.7 vCPU-hours.", "Its runs, timed or not, include those on its reference."]}}